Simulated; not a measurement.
{"formula": "SrBiO(BO3)", "space_group": "C2/m", "property": "effective masses", "method": {"name": "r²SCAN without spin–orbit coupling or phonons, as the bare bands' conductivity masses, averaged over each edge's carriers at 300 K", "program": "The DFT code and BoltzTraP2 26.3.1", "known_error": "We have no test on bands as narrow as its holes', whose masses depend strongly on the functional, and whose real carriers often hop as small polarons, while in our tests the electrons' masses of 12 semiconductors were 8% off HSE06's."}, "notes": ["A carrier's mass is the harmonic mean over directions.", "The distance to the next band is the least at one k-point, among the states within 0.1 eV of the edge.", "Spin–orbit coupling on its heavy atoms can change the masses markedly.", "Values are capped at 50 mₑ. A heavier mass is only rough, and the interpolation's noise can make it far too light.", "Coordinates of k are in the reciprocal axes of the conventional cell.", "The remaining notes are on the crystal's structure and ground state.", "With spin–orbit coupling a gap in r²SCAN is usually too narrow, so it needn't be nearer the real one than the gap without."], "values": {"electron_mass_mₑ": 0.8, "electron_masses_by_direction_mₑ": {"at 3° from the normal to the ab plane": 0.43, "along b": 1.1, "at 3° from a": 1.9}, "electron_density_of_states_mass_mₑ": 0.93, "effective_density_of_conduction_states_at_300_K_per_cm3": 2.2e+19, "conduction_bottom_at": "zone-boundary point k = (1, 0, 0)", "distance_to_the_next_conduction_band_eV": 1.27, "hole_mass_mₑ": 3.8, "hole_masses_by_direction_mₑ": {"along b": 1.4, "at 25° from [10−1]": 13, "at 11° from [101]": "over 50"}, "hole_density_of_states_mass_mₑ": 10, "effective_density_of_valence_states_at_300_K_per_cm3": 8.4e+20, "valence_top_at": "zone-boundary point k = (0.5, 0.5, 0)", "distance_to_the_next_valence_band_eV": 0.07}, "structure": {"cell": {"a": 12.425, "b": 5.104, "c": 6.353, "beta": 102.28}, "sites": [["Sr", "4i", 0.1778, 0, 0.213], ["Bi", "4i", 0.4547, 0, 0.2378], ["B", "4i", 0.1146, 0, 0.6701], ["O", "4i", 0.0452, 0, 0.8139], ["O", "4i", 0.3381, 0, 0.9602], ["O", "8j", 0.1454, 0.234, 0.5947]], "relaxed_in": "r²SCAN", "starting_structure": "a calculated one from the Open Quantum Materials Database"}, "ground_state": {"method": "r²SCAN", "program": "dft", "energy_above_hull_meV_per_atom": 51, "magnetic_order": "none"}, "notes_on_the_results": {"notes": ["Holes, whose edge lies at the zone-boundary point k = (0.5, 0.5, 0): 1.44 mₑ along b, 13.4 at 25° from [10−1] and 62 at 11° from [101], with a harmonic mean of 3.82. Their density-of-states mass, with all bands and valleys, is 10.4 mₑ. At the edge's own wavevector, the next band lies 0.36 eV lower. Among the states within 0.1 eV of the edge, that vertical distance falls to about 0.07 eV.", "The remaining notes are on the crystal's structure and ground state.", "The crystal lies 51 meV per atom above another structure of this formula, one built by analogy with a form of PbBiBO₄, in space group P2_1/c.", "Without spin–orbit coupling, a wide gap in r²SCAN of an oxide of Bi is typically within about 10% of the measured edge of absorption."]}, "run_times": {"this_property": ["r²SCAN single point with band energies, 5 runs (14 atoms, 50 k-points): from 8 s (bands at 86 k-points) to 16 s (bands at 256 k-points) on 16 vCPUs (AMD EPYC), summing to 64 s.", "BoltzTraP2, band interpolation and Boltzmann transport (14 atoms, 3 bands, 606 irreducible k-points): 6 s on 4 vCPUs (AMD EPYC).", "Together these used 17 vCPU-minutes."]}}